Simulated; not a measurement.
{"formula": "BaZn2H6", "space_group": "C2/m", "property": "spin–orbit splittings at the band edges", "method": {"name": "r²SCAN with spin–orbit coupling", "program": "dft", "known_error": "In our tests on 11 semiconductors with no atom heavier than tellurium, r²SCAN's split-off energies were typically 5% under the measured ones (in Carrier and Wei, arXiv:cond-mat/0403409), while its gaps are usually too narrow, and its spin splittings have had only one test against measurement (Sakano et al., arXiv:1205.3005)."}, "notes": ["The bands, and so the gap, were made self-consistent with spin–orbit coupling, with no atom moved.", "The crystal has an inversion, which with time reversal keeps every level twofold, so no band's spins are split.", "Coordinates of k are in the reciprocal axes of the conventional cell.", "The remaining notes are on the crystal's structure and ground state.", "The gap in r²SCAN is typically 20 to 30% too narrow, by our tests."], "structure": {"cell": {"a": 5.491, "b": 8.517, "c": 4.865, "beta": 98.6}, "sites": [["Ba", "2a", 0, 0, 0], ["Zn", "4h", 0, 0.3514, 0.5], ["H", "4i", 0.2893, 0, 0.5633], ["H", "8j", 0.1316, 0.2774, 0.7811]], "relaxed_in": "r²SCAN", "starting_structure": "a calculated one from the Alexandria database"}, "values": {"r²SCAN_gap_without_the_coupling_eV": 2.56, "r²SCAN_gap_with_the_coupling_eV": 2.56, "valence_top_at": "near k = (0.58, 0, 0.29)", "conduction_bottom_at": "Γ", "valence_spin_splitting_meV": 0, "valence_spin_splitting_coefficient_α_eV_Å": 0, "conduction_spin_splitting_meV": 0, "conduction_spin_splitting_coefficient_α_eV_Å": 0}, "ground_state": {"method": "r²SCAN", "program": "dft", "energy_above_hull_meV_per_atom": 48, "magnetic_order": "none"}, "notes_on_the_results": {"notes": ["Without the coupling, neither edge is a threefold level that lies clear of the other bands, so no split-off energy is given."]}, "run_times": {"this_property": ["r²SCAN+SOC single point with band energies (9 atoms, 96 k-points, with a search for the band edges over many further k-points): 14 s on 16 vCPUs (Intel Xeon)."]}}